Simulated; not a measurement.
{"title": "AlCl₃(g) → AlCl₂* + Cl*, at the two atoms of one dimer (bare Ge and bare Ge) on otherwise H-covered Ge(001)-2×1", "sort": "dissociative adsorption", "process": "epitaxy on Ge from the vapour, or its doping, pretreatment or contamination", "equation": "AlCl₃(g) → AlCl₂* + Cl*", "surface": "H-covered Ge(001)-2×1: rows of dimers, eight to a cell. Each dangling bond bears H, except at the reacting site. The site is the two atoms of one dimer (Ge and Ge), which are bare. What it costs to uncover a site isn't counted. In the equation, * marks a group on the surface.", "molecules": ["aluminium trichloride"], "series": [{"series": "dissociative adsorption, as the reaction changes (crystal: Ge; face: (001)-2×1; cover of the other sites: H; at the two atoms of one dimer (bare Ge and bare Ge))", "what_changes": "the reaction", "here": "AlCl₃(g) → AlCl₂* + Cl*"}, {"series": "dissociative adsorption, as the crystal changes (reaction: AlCl₃(g) → AlCl₂* + Cl*; face: (001)-2×1; cover of the other sites: H; site: the two atoms of one dimer)", "what_changes": "the crystal", "here": "Ge, at the two atoms of one dimer (bare Ge and bare Ge)"}, {"series": "dissociative adsorption, as the face changes (reaction: AlCl₃(g) → AlCl₂* + Cl*; crystal: Ge; cover of the other sites: H)", "what_changes": "the face", "here": "(001)-2×1, at the two atoms of one dimer (bare Ge and bare Ge)"}], "method": {"slab": "The slab has 7 atomic layers, and was built at the bulk's r²SCAN+rVV10 lattice constants. Its lowest two layers are held, as is the underside's ending of H. The top's reconstruction and cover were chosen, and weren't tested against others. For this record DFT relaxed all but the 64 held atoms of the slab's 158 (Ge₁₁₂H₄₆), in a periodic cell of 16.00 by 16.00 Å at 90° (2.56 nm²) that is 25 Å high.", "dft": "Plane-wave PAW DFT in our DFT code, with a cutoff of 510 eV (around which the plane waves fade out), the single k-point (0.25, 0.25), Gaussian smearing of 0.02 eV and a dipole correction. Each gas is one molecule in a box, at the same cutoff. Structures were converged on r²SCAN+rVV10's own forces, to 0.03 eV/Å unless a doubt says otherwise, by our optimiser, in which a learned potential only chooses the next point. Each energy is then a single point with a search for lower electronic states, magnetic ones included. The values in HSE06-D3(BJ), rev-vdW-DF2 and RPBE are such single points on r²SCAN+rVV10's structures, and not those methods' own minima or saddles. RPBE has no dispersion term, so can put a state that dispersion binds, as it does a large adsorbed molecule, far too high. The values on a finer k-mesh are single points on the same structures. VASP 6.6.1 repeated r²SCAN+rVV10's single points, with its own PAW datasets and a cutoff of 600 eV.", "search": "Paths were searched with the potential PET-MAD (PET-MAD-S 1.6, learned from r²SCAN without spin), with D3(BJ) added. From 2 choices of reacting atoms it relaxed 112 poses with the bonds half made, tried to climb from 16 of them to saddles, and drove the bonds from 10 other starts, and found 23 paths, repeats included. One of the lowest paths was then tried in DFT. A lower path, or another reaction altogether, may exist. Any barrier between the gas and the path's start wasn't searched for in DFT.", "clusters": "A value “on a cluster” is the slab's in HSE06-D3(BJ), plus the named method's less HSE06-D3(BJ)'s on H12AlCl3Ge9, which is cut from each structure around the reacting atoms, with H on its 12 cut bonds. A gas is its own cluster. Those runs are our DFT code's, all-electron and scalar-relativistic, with the functionals in x2c-TZVPPall with added diffuse functions, and with no counterpoise correction. Whatever the cluster leaves out, such as most of a molecule's binding by dispersion, stays the hybrid's. As a test of the cut, the change from r²SCAN+rVV10 to HSE06-D3(BJ) in the reaction energy differs by 0.08 eV between cluster and slab, or 6% of that value.", "zero_point_terms": "They are harmonic, from the vibrations of 10 atoms at and around the reacting bonds, with all the others held. Each is for r²SCAN+rVV10's own states, and needn't suit a method whose value is between others.", "warnings": "The optimiser's points go through the program's interface for dynamics, which can warn of a trajectory's energy whenever the search jumps to an unrelated structure. A real change of electronic state at a given structure shows against its single point, and is then listed as a doubt."}, "known_errors": ["This sort of step missed our check against measurements. Against 3 measured activation energies of hydrides' and HCl's sticking on Si(001) and Ge(001), with zero-point terms added and the lowest of our mechanisms for each, r²SCAN+rVV10 was off by 0.33 eV on average (98% of their mean size), and too low in each. On the same structures the error was 0.26 eV (77%) in HSE06-D3(BJ), 0.21 eV (62%) in rev-vdW-DF2, 0.19 eV (57%) in RPBE. An apparent activation energy of sticking is only a rough measure of the saddle's energy from the gas.", "In 94 random steps of this kind, a second search with two to four times the tries found a path more than 0.1 eV lower, or one with no barrier, in 6, where barriers averaged 1.0 eV. Six slower ones hadn't ended, and neither search can find a mechanism that wasn't among its routes.", "On our structures, mostly of non-metals, VASP's single points repeated 133 of r²SCAN+rVV10's barriers to 0.008 eV on average (1% of their mean size), and 159 reaction energies to 0.012 eV (1%). A finer k-mesh moved such values by under 0.01 eV on average (under 1%), and by 0.17 eV at most.", "Energies are electronic ones, extrapolated to no smearing, with no zero-point, thermal or entropy terms and no spin–orbit coupling. They hold for this slab and coverage, and the slab's size wasn't varied for this case."], "reacting_bonds": {"site_and_mechanism": "AlCl₂ goes to a surface Ge atom and Cl to the other", "bonds_to_form": ["Al159–Ge12", "Cl160–Ge11"], "bonds_to_break": ["Al159–Cl160"]}, "outcome": "No saddle was found. The path rose to a shallow minimum 0.46 eV above its start. So as far as it was followed, the step needs only the rise to the path's end.", "values": [{"quantity": "rise with no saddle", "definition": "The energy of the path's end less that of the path's start. r²SCAN+rVV10 found no saddle on the way. The other methods didn't test for one.", "eV": {"r²SCAN+rVV10": 0.46, "HSE06-D3(BJ)": 0.42, "rev-vdW-DF2": 0.43, "RPBE": 0.36, "ωB97M-V on a cluster": 0.42, "r²SCAN+rVV10 on a finer k-mesh": 0.46, "r²SCAN+rVV10 in VASP": 0.47}, "agreement": "The slab's 3 methods with dispersion span 0.04 eV, or 9% of r²SCAN+rVV10's value.", "zero_point_term_to_add_eV": {"r²SCAN+rVV10": -0.01}}, {"quantity": "adsorption energy", "definition": "The energy of the path's start less that of the reactants apart. It's negative where the gas binds. In that state Ge11–Cl160 formed already, though none of the step's bonds has parted. Only places near the reacting sites were searched.", "eV": {"r²SCAN+rVV10": -1.84, "HSE06-D3(BJ)": -2.02, "rev-vdW-DF2": -1.52, "RPBE": -0.9, "ωB97M-V on a cluster": -1.92, "r²SCAN+rVV10 on a finer k-mesh": -1.84, "r²SCAN+rVV10 in VASP": -1.85}, "agreement": "The slab's 3 methods with dispersion agree on the sign, and span 0.50 eV, or 27% of r²SCAN+rVV10's value. RPBE, without dispersion, has the same sign as r²SCAN+rVV10.", "zero_point_term_to_add_eV": {"r²SCAN+rVV10": 0.03}}, {"quantity": "reaction energy", "definition": "The energy of the path's end less that of the reactants apart. It's negative where the step releases energy. The product is the minimum in which this path ends, and may not be the lowest.", "eV": {"r²SCAN+rVV10": -1.38, "HSE06-D3(BJ)": -1.6, "rev-vdW-DF2": -1.09, "RPBE": -0.54, "ωB97M-V on a cluster": -1.5, "r²SCAN+rVV10 on a finer k-mesh": -1.38, "r²SCAN+rVV10 in VASP": -1.39}, "agreement": "The slab's 3 methods with dispersion agree on the sign, and span 0.51 eV, or 37% of r²SCAN+rVV10's value. RPBE, without dispersion, has the same sign as r²SCAN+rVV10.", "zero_point_term_to_add_eV": {"r²SCAN+rVV10": 0.02}}], "states": {"about": "All of these are r²SCAN+rVV10's, unless a key names another method. An atom's number is its place in the cell, and a bonded neighbour is any atom within about 1.3 times the sum of the covalent radii, which at a saddle can be a mere contact. Energies count from the surface before the step, with any arriving gas far away. Bader's charges are left out where their basins were doubtful, and on a slab with covalent bonds between like atoms, where their signs can mislead. Löwdin's are on another scale, and are too positive by the electrons that their orbitals miss, as their mean shows. A slab's gap and edges are those of the whole thin slab at its k-points, surface states and underside included, so they aren't the material's own. Those points omit Γ, so they can overstate even the slab's gap, and serve only to compare states. Where a molecule has no bound empty level, its LUMO is a state of its box. The dipole is the whole cell's, and is positive where its positive end is on top.", "in_order": [{"state": "the surface before the step", "is": "a minimum", "bonded_neighbours_Å": {"Ge11": "Ge23 2.43, Ge27 2.44, Ge12 2.50", "Ge12": "Ge11 2.50, Ge28 2.52, Ge24 2.52"}, "loewdin_charges_e": {"Ge11": 0.21, "Ge12": -0.1, "mean of all atoms": 0.03}, "gap_eV": {"r²SCAN+rVV10": 1.12, "HSE06-D3(BJ)": 1.5}, "band_edges_from_the_vacuum_eV": {"r²SCAN+rVV10": {"highest_filled": -5.08, "lowest_empty": -3.97}, "HSE06-D3(BJ)": {"highest_filled": -5.24, "lowest_empty": -3.74}}, "dipole_e_Å": 0.15}, {"state": "the arriving gas", "is": "a molecule of AlCl₃", "lengths_Å": {"Al159–Cl160": 2.07}, "bonded_neighbours_Å": {"Al159": "Cl161 2.07, Cl162 2.07, Cl160 2.07", "Cl160": "Al159 2.07"}, "loewdin_charges_e": {"Al159": 1.07, "Cl160": -0.28, "mean of all atoms": 0.06}, "homo_lumo_gap_eV": {"r²SCAN+rVV10": 6.51, "HSE06-D3(BJ)": 7.14}}, {"state": "the path's start", "is": "a minimum", "energy_eV": -1.84, "lengths_Å": {"Al159–Ge12": 2.48, "Cl160–Ge11": 2.41, "Al159–Cl160": 2.32}, "bonded_neighbours_Å": {"Ge11": "Cl160 2.41, Ge23 2.44, Ge27 2.44, Ge12 2.51", "Ge12": "Ge28 2.45, Ge24 2.45, Ge11 2.51, Al159 2.48", "Al159": "Cl162 2.11, Cl161 2.11, Cl160 2.32, Ge12 2.48", "Cl160": "Al159 2.32, Ge11 2.41"}, "loewdin_charges_e": {"Ge11": 0.25, "Ge12": -0.15, "Al159": 0.8, "Cl160": -0.17, "mean of all atoms": 0.03}, "gap_eV": {"r²SCAN+rVV10": 1.78, "HSE06-D3(BJ)": 2.17}, "dipole_e_Å": -0.45}, {"state": "the path's end", "is": "a minimum", "energy_eV": -1.38, "lengths_Å": {"Al159–Ge12": 2.43, "Cl160–Ge11": 2.2, "Al159–Cl160": 3.95}, "bonded_neighbours_Å": {"Ge11": "Cl160 2.20, Ge23 2.45, Ge27 2.46, Ge12 2.50", "Ge12": "Al159 2.43, Ge28 2.45, Ge24 2.45, Ge11 2.50", "Al159": "Cl161 2.09, Cl162 2.09, Ge12 2.43", "Cl160": "Ge11 2.20"}, "loewdin_charges_e": {"Ge11": 0.32, "Ge12": -0.18, "Al159": 0.84, "Cl160": -0.28, "mean of all atoms": 0.03}, "gap_eV": {"r²SCAN+rVV10": 1.77, "HSE06-D3(BJ)": 2.17}, "dipole_e_Å": -0.24}]}, "structures": {"about": "Positions in Å of the reacting groups and the atoms that hold them, with the vacuum along +z. The slab is periodic in its plane, so two bonded atoms may be printed a cell apart. The minima and saddles are r²SCAN+rVV10's.", "the path's start": "Ge11 8.89 8.00 15.07; Ge12 11.37 8.00 15.42; Ge23 8.09 5.93 14.06; Ge24 11.90 6.01 14.09; Ge27 8.09 10.07 14.06; Ge28 11.90 10.00 14.09; Al159 10.75 8.00 17.82; Cl160 8.46 8.00 17.44; Cl161 11.15 6.20 18.84; Cl162 11.14 9.81 18.84", "the path's end": "Ge11 8.80 8.00 15.26; Ge12 11.30 8.01 15.32; Ge23 8.11 5.97 14.07; Ge24 11.89 5.99 14.05; Ge27 8.11 10.03 14.06; Ge28 11.89 10.01 14.05; Al159 12.07 8.00 17.62; Cl160 8.13 8.04 17.36; Cl161 11.67 6.42 18.94; Cl162 13.34 9.53 18.28"}, "run_times": ["relaxations with the learned potential PET-MAD and D3(BJ) (158 atoms): 27 s on 8 vCPUs (Intel Xeon).", "search for the step's paths with the learned potential PET-MAD and D3(BJ) (162 atoms): 1,438 s on 16 vCPUs (Intel Xeon).", "r²SCAN+rVV10 relaxation in our DFT code, with the learned potential PET-MAD choosing the steps, 3 runs (158 to 162 atoms): 154 to 584 s each on 16 vCPUs (AMD EPYC, Intel Xeon).", "r²SCAN+rVV10 single point in our DFT code, with a search for lower electronic states, 5 runs (158 to 162 atoms): 261 to 348 s each on 16 vCPUs (AMD EPYC, Intel Xeon, Intel Xeon 6975P-C).", "r²SCAN+rVV10 relaxation of a molecule in our DFT code, with the learned potential PET-MAD choosing the steps (4 atoms): 15 s on 8 vCPUs (AMD EPYC).", "r²SCAN+rVV10 single point of a molecule in our DFT code, with a search for lower electronic states, 2 runs (4 atoms): 17 to 30 s each on 8 vCPUs (AMD EPYC, AMD EPYC 9755).", "r²SCAN+rVV10 search for saddles and their ends in our DFT code, with the learned potential PET-MAD choosing the steps (162 atoms): 3,011 s on 16 vCPUs (Intel Xeon).", "rev-vdW-DF2 single point of a molecule in our DFT code, with a search for lower electronic states (4 atoms): 14 s on 8 vCPUs (AMD EPYC).", "RPBE single point of a molecule in our DFT code, with a search for lower electronic states (4 atoms): 5 s on 8 vCPUs (AMD EPYC).", "HSE06-D3(BJ) single point of a molecule in our DFT code, with a search for lower electronic states (4 atoms): 14 s on 8 vCPUs (AMD EPYC).", "rev-vdW-DF2 single point in our DFT code, with a search for lower electronic states (158 atoms): 261 s on 16 vCPUs (AMD EPYC).", "RPBE single point in our DFT code, with a search for lower electronic states (158 atoms): 189 s on 16 vCPUs (AMD EPYC).", "HSE06-D3(BJ) single point in our DFT code, with a search for lower electronic states (158 atoms): 35 s on one H200.", "r²SCAN+rVV10 single point in our DFT code, with a search for lower electronic states (158 atoms): 600 s on 60 vCPUs (Intel Xeon).", "rev-vdW-DF2 single points on 2 structures in our DFT code, with a search for lower electronic states (162 atoms): 445 s on 16 vCPUs (Intel Xeon).", "RPBE single points on 2 structures in our DFT code, with a search for lower electronic states (162 atoms): 326 s on 16 vCPUs (AMD EPYC).", "a run of our DFT code that needed more memory (162 atoms): 1,209 s on 16 vCPUs (Intel Xeon).", "HSE06-D3(BJ) single points on 2 structures in our DFT code, with a search for lower electronic states (162 atoms): 75 s on one H100.", "r²SCAN+rVV10 single points on 2 structures in our DFT code, with a search for lower electronic states (162 atoms): 916 s on 60 vCPUs (AMD EPYC).", "r²SCAN+rVV10 force constants by finite differences in our DFT code, 3 runs (158 to 162 atoms): 1,258 to 4,574 s each on 16 vCPUs (AMD EPYC, Intel Xeon).", "r²SCAN+rVV10 force constants by finite differences in our DFT code (4 atoms): 72 s on 8 vCPUs (AMD EPYC).", "single points of a molecule or a capped cluster in HSE06-D3(BJ), ωB97M-V, r²SCAN+rVV10, in a triple-zeta basis, in our DFT code, 2 runs (4 to 21 atoms): 7 to 43 s each on 8 vCPUs (AMD EPYC).", "single points of a molecule or a capped cluster in HSE06-D3(BJ), ωB97M-V, r²SCAN+rVV10, in a triple-zeta basis, in our DFT code, 2 runs (25 atoms): 84 to 135 s each on 16 vCPUs (Intel Xeon)."]}